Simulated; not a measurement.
{"series": "Ir(MeCp)(cod)* → Ir(cod)* + (MeCp)* (MeCp is methylcyclopentadienyl, C6H7) (cod is 1,5-cyclooctadiene, C8H12) on Ir(211)", "what_changes": "the layer that covers the face", "about": "These values are gathered from the members' own records, and the series may have further members that aren't given here. A pair of members is compared in the methods that have both. The methods disagree on it if two put it in opposite orders, each by more than any stated margin, and it's otherwise too close to tell if one is within that margin. Signs are counted likewise. A percentage is null where the mean size is within the margin. Agreement between methods doesn't show that they're right.", "quantities": [{"quantity": "the top above the free molecule, in eV", "methods_and_checks": ["Plane-wave PAW DFT. rev-vdW-DF2 made the structures and vibrations, from starts that learned potentials proposed, and r²SCAN+rVV10, optB88-vdW and RPBE are single points on those structures. optB88-vdW is close kin to rev-vdW-DF2, so their agreement shows little. RPBE has no dispersion, so it binds large fragments too weakly, to the slab and to each other. A star marks what is adsorbed. Energies are electronic, with no zero-point energy unless they say so. PET-MAD ran with D3 dispersion. A covered cell keeps its whole layer, and no barrier to getting through that is counted. Against 15 barriers of small molecules on Ru, Rh, Ir and NiAl, derived from measurements (three are those of functionals that match molecular beams, one of them RPBE), the mean absolute error was 0.41 eV (46% of the mean size) in rev-vdW-DF2, 0.50 (55%) in r²SCAN+rVV10, 0.35 (39%) in optB88-vdW and 0.16 (18%) in RPBE. On average rev-vdW-DF2 put the 7 from the gas 0.56 eV (77%) too low, the 5 splittings on the surface 0.29 eV (31%) too low and the 3 recombinations 0.28 eV (22%) too high. In rev-vdW-DF2, 29 differences between them of over 0.2 eV (0.87 on average) were 58% off, and 86% had the right sign. So rev-vdW-DF2 missed our pass mark (0.2 eV and 25%, with differences under 50% off and 85% right in sign). RPBE met it. Trends between faces are barely tested. No measured case had a halogen, a precursor or a large ligand, or was on Mo or a silicide. That check is of clean faces. Among spectators only two values were checked, water's binding among O on Ru and CO's barrier to burning among O on Rh (with 0.44 of a layer, against the measured 0.5), and the mean absolute error was 0.18 eV (20% of the mean size) in rev-vdW-DF2, 0.33 (37%) in r²SCAN+rVV10, 0.18 (21%) in optB88-vdW and 0.27 (30%) in RPBE. These are too few for a pass."], "members": [{"member": "none", "rev-vdW-DF2": -4.08, "r²SCAN+rVV10": -4.81, "optB88-vdW": -3.88, "RPBE": -0.83}, {"member": "(MeCp)*, 2 in the cell, or 1.1 a nm² (MeCp is methylcyclopentadienyl, C6H7)", "note": "Its own record lists doubts.", "rev-vdW-DF2": -3.55, "r²SCAN+rVV10": -4.27, "optB88-vdW": -3.4, "RPBE": 0.1}, {"member": "H*, 10 in the cell, or 5.5 a nm²", "note": "Its own record lists doubts.", "rev-vdW-DF2": -3.09, "r²SCAN+rVV10": -3.72, "optB88-vdW": -3.01, "RPBE": 0.2}, {"member": "CO*, 14 in the cell, or 7.7 a nm²", "note": "On the lowest proposed path DFT found no saddle, and its products relaxed straight back to the reactants. The path may rise further, so the barrier is a lower bound for it. Its own record lists doubts.", "r²SCAN+rVV10": -1.23, "optB88-vdW": -0.25, "RPBE": 5.38}, {"member": "NH*, 14 in the cell, or 7.7 a nm²", "note": "Its own record lists doubts.", "rev-vdW-DF2": -0.26, "r²SCAN+rVV10": -0.97, "optB88-vdW": -0.13, "RPBE": 4.08}, {"member": "O*, 14 in the cell, or 7.7 a nm²", "note": "Its own record lists doubts.", "rev-vdW-DF2": -2.08, "r²SCAN+rVV10": -2.91, "optB88-vdW": -2.11, "RPBE": 1.79}]}]}